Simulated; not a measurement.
{"formula": "NiTeSe2", "space_group": "R-3m", "property": "relaxed structure and formation energy", "method": {"name": "r²SCAN", "program": "dft", "known_error": "On magnetic metals in our tests, it missed measured formation enthalpies by 0.08 eV per atom and volumes by 2% on average. Its competing phases and elements may have used any of our builds. Put on one zero, their energies agreed within 0.13 meV per atom in nine of ten, but about one magnetic run in fifty ended in another state."}, "notes": ["A learned potential took the relaxation's first steps, and DFT finished it. No distortion of lower symmetry was looked for, except any that an order of spins or orbitals brings, so the crystal may be unstable against one.", "The values with spin–orbit coupling rest on a further run, with no atom moved and the spins started along c. All the others leave it out.", "The hull is built from a list of measured and predicted phases of these elements, in the same method. Most of those were relaxed by a learned potential and then loosely by DFT, which in a few left the potential's cell as it was.", "In our tests the cohesive energies of 22 transition metals missed by 0.4 eV per atom on average, and a compound carries its elements' errors in proportion.", "The states at the Fermi level are averaged over about 0.1 eV.", "The formation energy is relative to ferromagnetic fcc Ni, trigonal Te and trigonal Se.", "Our list of phases has no other structure of this formula, so none was compared.", "Without a U, r²SCAN can turn an insulating sulfide or selenide with moments into a metal, as r²SCAN did GaV₄S₈ in our tests, though most such metals had no gap in HSE06 either.", "r²SCAN can give a metal moments that are too large, or that the real one lacks, and can choose the wrong order."], "caution": "Some of these results are doubtful; see the notes after them.", "values": {"formation_energy_eV_per_atom": -0.157, "energy_above_hull_meV_per_atom": 87, "cohesive_energy_eV_per_atom": 3.15, "band_gap_eV": 0.0, "states_at_fermi_level_per_eV_per_atom": 0.52, "unenhanced_sommerfeld_coefficient_mJ_per_K2_per_mol_of_atoms": 1.23, "density_g_per_cm3": 6.31, "volume_Å3_per_atom": 22.63, "magnetic_order": "antiferromagnetic", "kind_of_order_is_decided_in_this_method": true, "net_moment_μB_per_formula_unit": 0.0, "formation_energy_with_spin_orbit_eV_per_atom": -0.16, "band_gap_with_spin_orbit_eV": 0.0, "states_at_fermi_level_with_spin_orbit_per_eV_per_atom": 0.53, "dimensions_of_bonding": 3, "is_polar": false, "nearest_neighbours_Å": {"Ni–Se": 2.43, "Te–Se": 2.78}, "neighbours": {"Ni": "6 Se at 2.43 Å [NiSe₆ octahedron, angles 84 to 96°]", "Te": "2 Se at 2.78 Å (180° apart)", "Se": "3 Ni at 2.43 Å and 1 Te at 2.78 Å"}, "shortest_distances_of_other_pairs_Å": {"Ni–Ni": 3.6}, "lowest_mixture_of_other_formulas": [{"formula": "NiSe2", "space_group": "Pa-3", "share_of_atoms": 0.75, "formation_energy_eV_per_atom": -0.325, "structure_is_from": "the Materials Project"}, {"formula": "Te", "share_of_atoms": 0.25}], "energy_above_that_mixture_meV_per_atom": 87}, "structure": {"cell": {"a": 3.598, "c": 24.223}, "sites": [["Ni", "3a", 0, 0, 0], ["Te", "3b", 0, 0, 0.5], ["Se", "6c", 0, 0, 0.3854]], "relaxed_in": "r²SCAN", "before_relaxation": {"source": "a calculated one from the Alexandria database", "space_group": "R-3m", "cell": {"a": 3.617, "c": 24.311}, "sites": [["Ni", "3a", 0, 0, 0], ["Te", "3b", 0, 0, 0.5], ["Se", "6c", 0, 0, 0.3842]]}}, "notes_on_the_results": {"notes": ["Through its 6 Se, Ni shares edges with 6 Ni. That count leaves out Te.", "The Ni ions lie on a symmetry axis and, by a rough count from the net moment, may have their d level partly filled. Uniform strains that split it led to no clearly lower state, but no run started from a Jahn–Teller distortion that alternates from ion to ion. So r²SCAN could have missed a gap that needs such a distortion, or an order of the orbitals or charges."]}, "run_times": {"relaxation_and_ground_state": ["The learned potential PET-OMat, first guess at the structure, which DFT may not use (4 atoms): 12 s on 4 vCPUs (AMD EPYC).", "r²SCAN single point, 16 runs: from 6 s (4 atoms, 578 k-points, light settings) to 25 s (8 atoms, 484 k-points, spin-polarised) on 4 vCPUs (AMD EPYC), summing to 3.3 min.", "r²SCAN single point, 6 runs (spin-polarised, light settings): from 8 s (8 atoms, 128 k-points) to 21 s (16 atoms, 196 k-points) on 16 vCPUs (AMD EPYC), summing to 86 s.", "r²SCAN relaxation, 3 runs (4 atoms): from 13 s (400 k-points, 5 steps) to 29 s (512 k-points, spin-polarised, 6 steps) on 4 vCPUs (AMD EPYC), summing to 70 s.", "r²SCAN relaxation, 2 runs (spin-polarised): 10 s (8 atoms, 200 k-points, 5 steps) and 30 s (4 atoms, 2,700 k-points, 6 steps) on 16 vCPUs (AMD EPYC).", "r²SCAN single point with band energies (8 atoms, 484 k-points, bands at 148 k-points, spin-polarised): 13 s on 16 vCPUs (AMD EPYC).", "r²SCAN single point with density of states (8 atoms, 128 k-points, 1,024-point k-mesh for the density of states, spin-polarised): 9 s on 16 vCPUs (AMD EPYC).", "r²SCAN+SOC single point with density of states (8 atoms, 128 k-points, 1,024-point k-mesh for the density of states): 31 s on 16 vCPUs (AMD EPYC).", "Together these used 66 vCPU-minutes."]}}